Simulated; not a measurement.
{"formula": "Ga2Te5", "space_group": "I4/m", "property": "relaxed structure and formation energy", "method": {"name": "r²SCAN+rVV10", "program": "dft", "known_error": "On compounds with a large volume per atom in our tests, it missed measured formation enthalpies by 0.06 eV per atom and volumes by 1.7% on average. Its competing phases and elements may have used one too. Put on one zero, their energies agreed within 0.13 meV per atom in nine of ten, but about one magnetic run in fifty ended in another state."}, "notes": ["A learned potential took the relaxation's first steps, and DFT finished it. No distortion of lower symmetry was looked for, except any that an order of spins or orbitals brings, so the crystal may be unstable against one.", "The values with spin–orbit coupling rest on a further run, with no atom moved. All the others leave it out.", "The hull is built from a list of measured and predicted phases of these elements, in the same method. Most of those were relaxed by a learned potential and then loosely by DFT, which in a few left the potential's cell as it was.", "A label such as Te1 counts that element's sites, in the structure's order.", "The formation energy is relative to α-Ga and trigonal Te.", "Without spin–orbit coupling, a narrow gap in r²SCAN+rVV10 of a compound of Sb, Te, Hg or Tl can be too wide as well as too narrow."], "structure": {"cell": {"a": 8.004, "c": 6.862}, "sites": [["Ga", "4d", 0, 0.5, 0.25], ["Te", "2a", 0, 0, 0], ["Te", "8h", 0.1855, 0.3303, 0]], "relaxed_in": "r²SCAN+rVV10", "before_relaxation": {"source": "a calculated one from the Materials Project", "space_group": "I4/m", "cell": {"a": 8.135, "c": 6.919}, "sites": [["Ga", "4d", 0, 0.5, 0.25], ["Te", "2a", 0, 0, 0], ["Te", "8h", 0.1782, 0.3285, 0]]}}, "values": {"formation_energy_eV_per_atom": -0.288, "energy_above_hull_meV_per_atom": 0, "cohesive_energy_eV_per_atom": 2.94, "band_gap_eV": 1.18, "gap_is_direct": false, "least_direct_gap_eV": 1.21, "density_g_per_cm3": 5.87, "volume_Å3_per_atom": 31.4, "magnetic_order": "none", "formation_energy_with_spin_orbit_eV_per_atom": -0.282, "band_gap_with_spin_orbit_eV": 1.13, "least_direct_gap_with_spin_orbit_eV": 1.16, "dimensions_of_bonding": 3, "is_polar": false, "nearest_neighbours_Å": {"Ga–Te": 2.64, "Te–Te": 3.03}, "neighbours": {"Ga": "4 Te at 2.64 Å [GaTe₄ tetrahedron, angles 99 to 115°]", "Te1": "4 Te at 3.03 Å", "Te2": "2 Ga at 2.64 Å (81° apart) and 1 Te at 3.03 Å"}, "shortest_distances_of_other_pairs_Å": {"Ga–Ga": 3.43}, "lowest_mixture_of_other_formulas": [{"formula": "Ga2Te3", "space_group": "Cc", "share_of_atoms": 0.714, "formation_energy_eV_per_atom": -0.382, "structure_is_from": "the Materials Project"}, {"formula": "Te", "share_of_atoms": 0.286}], "energy_above_that_mixture_meV_per_atom": -15}, "measured": ["Measured: density 5.85 g/cm³ (tetragonal).", "Measured: density 5.85 g/cm³ (tetragonal, single crystal, directly measured density).", "Measured on Ga2Te5 (I4/m): smallest direct gap 1.36 eV (film, optical absorption corrected for scattering)."], "notes_on_the_results": {"notes": ["Through its 4 Te, Ga shares edges with 2 Ga.", "Another structure of this formula, one built by analogy with a form of In₂Te₅, in space group Cmc2_1, lies 8 meV per atom above the crystal.", "The relaxed crystal is itself among the listed phases, one from the Materials Project, and the Materials Project or the COD lists a sample in its space group.", "No moments survive from a start with parallel spins.", "The band gap is indirect, from the zone-boundary point k = (0.5, 0.5, 0) to a point near k = (0.5, 0.5, 0.24). At their nearest, the two edges' k-points lie 0.22 Å⁻¹ apart. The least direct gap lies at a point near k = (0.5, 0.5, 0.24). Here k is in the reciprocal axes of the conventional cell."]}, "run_times": {"relaxation_and_ground_state": ["r²SCAN+rVV10 single point, 3 runs (7 atoms): from 5 s (3×3×3 k-mesh) to 9 s (192 k-points) on 4 vCPUs (AMD EPYC), summing to 21 s.", "r²SCAN+rVV10 relaxation (7 atoms, 45 k-points, 7 steps): 13 s on 4 vCPUs (AMD EPYC).", "r²SCAN+rVV10 single point with band energies, 2 runs (7 atoms, 45 k-points): 7 s (bands at 30 k-points) and 9 s (bands at 43 k-points) on 4 vCPUs (AMD EPYC).", "r²SCAN+rVV10+SOC single point with band energies (7 atoms, 3×3×3 k-mesh, bands at 9 k-points): 12 s on 4 vCPUs (AMD EPYC).", "Together these used 4.1 vCPU-minutes."]}}